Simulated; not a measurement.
{"formula": "Li9Co7O16", "space_group": "P-1", "property": "magnetic ground state among collinear orders", "method": {"name": "r²SCAN+U (U = 2.3 eV on Co)", "program": "dft", "known_error": "On oxides and halides with a U in our tests, it told rightly whether a magnet has a net moment or is an antiferromagnet in 158 of 184, missed measured ordered moments by 0.3 μB on average, and gave an order to 10 of 11 that really have none. Its competing phases and elements may have used any of our builds. Put on one zero, their energies agreed within 0.13 meV per atom in nine of ten, but about one magnetic run in fifty ended in another state."}, "notes": ["The moments are spins alone, and a site's is that within a sphere whose radius is about 0.4 of its atom's shortest bond.", "A label such as Co3 counts that element's sites, in the structure's order.", "In our tests on oxides, the gap in r²SCAN with a U missed measured ones by 0.5 eV on average, and was about as often too wide as too narrow."], "caution": "Some of these results are doubtful; see the notes after them.", "structure": {"cell": {"a": 6.323, "b": 6.352, "c": 7.427, "alpha": 75.43, "beta": 65.25, "gamma": 71.69}, "sites": [["Li", "1a", 0, 0, 0], ["Li", "2i", 0.0558, 0.4319, 0.8268], ["Li", "2i", 0.1875, 0.3134, 0.4346], ["Li", "2i", 0.2997, 0.1856, 0.0617], ["Li", "2i", 0.432, 0.059, 0.691], ["Co", "1h", 0.5, 0.5, 0.5], ["Co", "2i", 0.1252, 0.8758, 0.6256], ["Co", "2i", 0.2472, 0.7544, 0.2456], ["Co", "2i", 0.3739, 0.626, 0.8753], ["O", "2i", 0.0531, 0.7204, 0.8889], ["O", "2i", 0.0724, 0.1518, 0.7128], ["O", "2i", 0.176, 0.6115, 0.5164], ["O", "2i", 0.2035, 0.0178, 0.3493], ["O", "2i", 0.2946, 0.4865, 0.1481], ["O", "2i", 0.3446, 0.8795, 0.9828], ["O", "2i", 0.4272, 0.3562, 0.7707], ["O", "2i", 0.4538, 0.7673, 0.6022]], "relaxed_in": "r²SCAN+U (U = 2.3 eV on Co)", "starting_structure": "a calculated one from the Materials Project"}, "values": {"magnetic_order": "antiferromagnetic", "kind_of_order_is_decided_in_this_method": true, "net_moment_μB_per_formula_unit": 0.0, "site_moments_μB": {"Co3": [0.89, -0.89], "O2": [0.06, -0.06], "O4": [0.05, -0.05], "O5": [0.05, -0.05], "O6": [0.06, -0.06]}, "list_of_orders": [{"order": "spins opposed in all of the Co3–Co3 pairs at 4.87 Å, none at 4.90 Å and all at 6.35 Å", "energy_meV_per_magnetic_atom": -2.4}, {"order": "the ground state's order (spins opposed in all of the Co3–Co3 pairs at 4.87 Å, all at 4.90 Å and none at 6.35 Å)", "energy_meV_per_magnetic_atom": -2.2}, {"order": "spins opposed in half of the Co3–Co3 pairs at 4.87 Å, none at 4.90 Å and all at 6.35 Å", "energy_meV_per_magnetic_atom": -2.2}, {"order": "spins opposed in half of the Co3–Co3 pairs at 4.87 Å, none at 4.90 Å and none at 6.35 Å", "energy_meV_per_magnetic_atom": -2.0}, {"order": "parallel spins", "energy_meV_per_magnetic_atom": 0}]}, "ground_state": {"method": "r²SCAN+U", "program": "dft", "energy_above_hull_meV_per_atom": 9}, "notes_on_the_results": {"notes": ["By their coarse meshes of k-points, the list's energies can be several meV off.", "Spins are opposed in all of the Co3–Co3 pairs at 4.87 Å and in all at 4.90 Å. The spins form alternating (001) layers, 3.4 Å apart.", "This is the lowest state found from 23 collinear starts. The list's distances and energies, per magnetic atom, are from rougher runs with fewer k-points, on the structure relaxed from parallel spins. With the full k-points, and relaxed only where that promised a gain, this state lies 2.2 meV per magnetic atom below parallel spins. Relaxing this order promised next to no gain, so its structure is the one to which the parallel start relaxed. The order that is lowest in the list has no final run to set against this one, so the pattern of the opposed spins is in doubt. The list leaves out further states, from −1.9 up. The atoms that count as magnetic here are 2/7 of the Co.", "The electrons with a U may settle in several states, and this is the lowest that a search found in this cell. A run that starts from free atoms' orbitals, with high parallel spins, ends instead in a metal with moments of 2.9 μB. That lies 219 meV per atom above the lowest state that a search of the orbitals finds, with both on a starting guess that a learned potential had relaxed and DFT hadn't."]}}